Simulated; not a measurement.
{"formula": "Cs5BrF4", "space_group": "C2/m", "property": "electric field gradients and quadrupole couplings", "method": {"name": "r²SCAN+rVV10", "program": "dft", "known_error": "In our tests on 74 crystals, 83 quadrupole couplings of various elements lay typically 10% from the measured ones, and within 25% four times in five, though small ones can be far off."}, "notes": ["The gradients are for atoms at rest. Vzz is the tensor's principal value of largest size. A coupling is the size of eQVzz/h, for the isotope's tabulated quadrupole moment Q (Stone, IAEA, INDC(NDS)-0833, 2021). A site's number counts its element's sites in the structure's order.", "The remaining notes are on the crystal's structure and ground state.", "The gap of a halide in r²SCAN+rVV10 is typically 25 to 35% too narrow, by our tests."], "caution": "Some of these results are doubtful; see the notes after them.", "structure": {"cell": {"a": 14.124, "b": 4.327, "c": 11.231, "beta": 118.81}, "sites": [["Cs", "2a", 0, 0, 0], ["Cs", "4i", 0.2081, 0, 0.8295], ["Cs", "4i", 0.3834, 0, 0.6378], ["Br", "2c", 0, 0, 0.5], ["F", "4i", 0.1972, 0, 0.2665], ["F", "4i", 0.4093, 0, 0.1014]], "relaxed_in": "r²SCAN+rVV10", "starting_structure": "a calculated one from the Alexandria database"}, "values": {"sites": {"Cs1": {"Vzz_1e21_V_per_m2": 2.4, "asymmetry": 0.81, "isotope": "133Cs", "quadrupole_coupling_size_MHz": 0.199, "highest_NQR_line_MHz": 0.04}, "Cs2": {"Vzz_1e21_V_per_m2": 2.04, "asymmetry": 0.58, "isotope": "133Cs", "quadrupole_coupling_size_MHz": 0.169, "highest_NQR_line_MHz": 0.035}, "Cs3": {"Vzz_1e21_V_per_m2": 8.49, "asymmetry": 0.46, "isotope": "133Cs", "quadrupole_coupling_size_MHz": 0.705, "highest_NQR_line_MHz": 0.148}, "Br": {"Vzz_1e21_V_per_m2": -2.68, "asymmetry": 0.9, "Vzz_axis": "along b", "isotope": "79Br", "quadrupole_coupling_size_MHz": 20.0, "highest_NQR_line_MHz": 11.3}, "F1": {"Vzz_1e21_V_per_m2": 0.62, "asymmetry": 0.2}, "F2": {"Vzz_1e21_V_per_m2": -0.139, "asymmetry": 0.53}}}, "ground_state": {"method": "r²SCAN+rVV10", "program": "dft", "energy_above_hull_meV_per_atom": 50, "magnetic_order": "none"}, "notes_on_the_results": {"notes": ["By Löwdin's projections, Br's p orbital along the axis of Vzz holds 1.82 electrons, and the two across it 1.78 each on average. These counts move charge from anions to cations, so they compare only between sites with like neighbours, and to about 0.03 electron. In our tests an imbalance of under 0.2 electron followed the gradient poorly.", "Where the asymmetry is near 1, Vzz's sign and axis say little."]}, "run_times": {"this_property": ["r²SCAN+rVV10 single point with electric field gradients (10 atoms, 144 k-points): 15 s on 16 vCPUs (Intel Xeon).", "r²SCAN+rVV10 single point (10 atoms, 144 k-points): 13 s on 16 vCPUs (Intel Xeon).", "Together these used 7.5 vCPU-minutes."]}}